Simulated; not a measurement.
{"formula": "Mg2FeTaO6", "space_group": "R3", "property": "relaxed structure and formation energy", "method": {"name": "r²SCAN+U (U = 2.5 eV on Fe)", "program": "dft", "known_error": "On oxides and halides with a U in our tests, it missed measured formation enthalpies by 0.03 eV per atom and volumes by 1% on average. Its competing phases and elements may have used one too. Put on one zero, their energies agreed within 0.13 meV per atom in nine of ten, but about one magnetic run in fifty ended in another state."}, "notes": ["A learned potential took the relaxation's first steps, and DFT finished it. No distortion of lower symmetry was looked for, except any that an order of spins or orbitals brings, so the crystal may be unstable against one.", "The values with spin–orbit coupling rest on a further run, with no atom moved and the spins started along c. All the others leave it out.", "The hull is built from a list of measured and predicted phases of these elements, in the same method. Most of those were relaxed by a learned potential and then loosely by DFT, which in a few left the potential's cell as it was.", "The energies of the metals with a U, and of O₂, F₂ and Cl₂, each have a shift that is fitted to measured formation enthalpies.", "A label such as Mg1 counts that element's sites, in the structure's order.", "The formation energy is relative to hcp Mg, Fe's fitted energy, bcc Ta and O₂'s fitted energy.", "Its gap is called direct or indirect in the zone of the magnetic cell, which is twice as large as the crystal's primitive cell and folds its bands.", "In our tests on oxides, the gap in r²SCAN with a U missed measured ones by 0.5 eV on average, and was about as often too wide as too narrow.", "r²SCAN+U can choose the wrong magnetic order, or give one to a crystal that really has none."], "structure": {"cell": {"a": 5.14, "c": 13.881}, "sites": [["Mg", "3a", 0, 0, 0], ["Mg", "3a", 0, 0, 0.4987], ["Fe", "3a", 0, 0, 0.7129], ["Ta", "3a", 0, 0, 0.2084], ["O", "9b", 0.0373, 0.348, 0.2726], ["O", "9b", 0.042, 0.6832, 0.7746]], "relaxed_in": "r²SCAN+U (U = 2.5 eV on Fe)", "before_relaxation": {"source": "a calculated one from the Alexandria database", "space_group": "R3", "cell": {"a": 5.192, "c": 14.015}, "sites": [["Mg", "3a", 0, 0, 0], ["Mg", "3a", 0, 0, 0.4979], ["Fe", "3a", 0, 0, 0.7115], ["Ta", "3a", 0, 0, 0.2081], ["O", "9b", 0.0387, 0.3475, 0.2735], ["O", "9b", 0.0432, 0.6852, 0.7753]]}}, "values": {"formation_energy_eV_per_atom": -2.79, "energy_above_hull_meV_per_atom": 29, "band_gap_eV": 2.96, "gap_is_direct": false, "least_direct_gap_eV": 3.05, "density_g_per_cm3": 5.98, "volume_Å3_per_atom": 10.59, "magnetic_order": "antiferromagnetic", "kind_of_order_is_decided_in_this_method": true, "net_moment_μB_per_formula_unit": 0.0, "formation_energy_with_spin_orbit_eV_per_atom": -2.788, "band_gap_with_spin_orbit_eV": 2.92, "dimensions_of_bonding": 3, "is_polar": true, "nearest_neighbours_Å": {"Ta–O": 1.92, "Fe–O": 1.95, "Mg–O": 2.03}, "neighbours": {"Mg1": "6 O (3 at 2.05 and 3 at 2.15 Å) [MgO₆ octahedron, angles 77 to 104°]", "Mg2": "6 O (3 at 2.03 and 3 at 2.17 Å) [MgO₆ octahedron, angles 78 to 106°]", "Fe": "6 O (3 at 1.95 and 3 at 2.17 Å) [FeO₆ octahedron, uneven bonds, angles 78 to 102°]", "Ta": "6 O (3 at 1.92 and 3 at 2.08 Å) [TaO₆ octahedron, angles 80 to 100°]", "O1": "1 Ta at 1.92 Å, 2 Mg at 2.05 and 2.17 Å and 1 Fe at 2.17 Å", "O2": "1 Fe at 1.95 Å, 2 Mg at 2.03 and 2.15 Å and 1 Ta at 2.08 Å"}, "shortest_distances_of_other_pairs_Å": {"Mg–Ta": 2.89, "Mg–Fe": 2.97, "Fe–Ta": 3.72, "Mg–Mg": 3.75}, "lowest_mixture_of_other_formulas": [{"formula": "Mg4Ta2O9", "space_group": "P-3c1", "share_of_atoms": 0.5, "formation_energy_eV_per_atom": -3.187, "structure_is_from": "the Materials Project"}, {"formula": "MgFe2O4", "space_group": "P4_122", "share_of_atoms": 0.35, "formation_energy_eV_per_atom": -2.111, "structure_is_from": "the Materials Project"}, {"formula": "MgTa2O6", "space_group": "Pbcn", "share_of_atoms": 0.15, "formation_energy_eV_per_atom": -3.239, "structure_is_by_analogy": true}], "energy_above_that_mixture_meV_per_atom": 29}, "notes_on_the_results": {"notes": ["Through its 6 O, Mg1 shares a face with 1 Ta, edges with 3 Fe, and corners with 6 Mg (Mg–O–Mg 127 to 128°) and 3 Ta. Through its 6 O, Mg2 shares a face with 1 Fe, edges with 3 Ta, and corners with 6 Mg (Mg–O–Mg 127 to 128°) and 3 Fe. Through its 6 O, Fe shares a face with 1 Mg, edges with 3 Mg, and corners with 3 Mg and 6 Ta. Through its 6 O, Ta shares a face with 1 Mg, edges with 3 Mg, and corners with 3 Mg and 6 Fe.", "The MgTa₂O₆ in the mixture lies 6 meV per atom below a measured form, which is in space group P4_2/mnm (COD 2002433).", "Another structure of this formula, one from the Materials Project in space group P2_1/m, lies 73 meV per atom above the crystal.", "Occupations of the d shells' natural orbitals, out of 1 for each spin, with U = 2.5 eV on Fe: Fe, majority 1.00 × 3, 0.99 × 2 and minority 0.24 × 2, 0.10, 0.09 × 2."]}, "run_times": {"relaxation_and_ground_state": ["The learned potential PET-OMat, first guess at the structure, which DFT may not use (10 atoms): 9 s on 4 vCPUs (Intel Xeon).", "r²SCAN+U single point, 7 runs: from 7 s (10 atoms, 4×4×4 k-mesh, light settings) to 25 s (20 atoms, 32 k-points, spin-polarised, light settings) on 4 vCPUs (AMD EPYC), summing to 1.8 min.", "r²SCAN+U single point, 3 runs (spin-polarised): from 9 s (10 atoms, 8×8×8 k-mesh) to 19 s (20 atoms, 256 k-points) on 16 vCPUs (AMD EPYC), summing to 41 s.", "r²SCAN+U relaxation (10 atoms, 98 k-points, spin-polarised, 7 steps): 11 s on 16 vCPUs (AMD EPYC).", "r²SCAN+U single point with band energies, 2 runs (20 atoms, 256 k-points, spin-polarised): 22 s (bands at 23 k-points) and 26 s (bands at 46 k-points) on 16 vCPUs (AMD EPYC).", "r²SCAN+U single point with band energies (20 atoms, 32 k-points, bands at 11 k-points, spin-polarised): 27 s on 4 vCPUs (AMD EPYC).", "r²SCAN+U+SOC single point with band energies (20 atoms, 32 k-points, bands at 11 k-points): 54 s on 16 vCPUs (AMD EPYC).", "Together these used 50 vCPU-minutes."]}}